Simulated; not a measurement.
{"fragment": "ring-C5", "formula": "C5", "abbreviations": {"ring-C5": "a ring of bare carbon atoms, C5"}, "face": "Ir(211)", "about": "Part of a survey of atoms and small clusters of C, B, Si and P, some with N or O, which a precursor or co-reactant might leave in the thermal atomic layer deposition of Ir on itself. The slab was cut from the crystal at rev-vdW-DF2's lattice (a = 3.859 Å), and is 8.5 Å thick, with its lowest 50% of atoms held. It has (111) terraces three atoms wide, between (100) steps. In rev-vdW-DF2's tests of this slab with Cl, CO and an adatom, a finer k-mesh than the energies' moved an energy of adsorption by up to 0.008 eV (0.4%), a wider cell (where the site was the same) by 0.009 eV (0.5%), and more held layers by 0.02 eV (1.2%), where the percentages are of those energies' mean size.", "method": "Plane-wave PAW DFT. rev-vdW-DF2 made the structures and vibrations, from starts that learned potentials proposed, and r²SCAN+rVV10, optB88-vdW and RPBE are single points on those structures. optB88-vdW is close kin to rev-vdW-DF2, so their agreement shows little, and RPBE has no dispersion, so it binds large fragments too weakly. A star marks what is adsorbed. Each fragment is alone in its cell on a clean face, where a film that grows is crowded and rough. Energies are electronic, with no zero-point energy unless they say so. The slab is Ir72, with its lowest 36 atoms held, in a cell of 1.09 nm² by 22.5 Å, with a dipole correction. Its k-mesh is 2×2 shifted for structures and 3×3 shifted for energies, which are extrapolated from a Gaussian smearing of 0.2 eV. Each energy had a search for lower electronic states. rev-vdW-DF2's also tested for a magnet, and the other methods have spin only where it found one. Free molecules and solids were relaxed in rev-vdW-DF2 too, in cells and meshes of their own, and each method has one cutoff for them and the slab. Atoms count as bonded within 1.22 times the sum of their covalent radii plus 0.1 Å, and hollows of different stacking aren't told apart. Wavenumbers are with the slab held still, so by the reduced mass the stretch of a bond to one of its atoms is too low, by up to about half where that atom is much the lighter.", "search": "The learned potential PET-MAD relaxed 112 starts, which were made by docking it at random sites. It then tried 96 changes to the lowest. Another learned potential relaxed 144 more starts. DFT relaxed 2 of the proposed structures.", "known_errors": ["Against 9 binding energies of H, O and small molecules on Ru, Rh and Ir, derived from measurements, the mean absolute error was 0.33 eV (29% of the mean size) in rev-vdW-DF2, 0.49 (43%) in r²SCAN+rVV10, 0.33 (29%) in optB88-vdW and 0.29 (25%) in RPBE. In rev-vdW-DF2, all of them were too strong. RPBE's error is mostly that of NH₃ and two alkanes, which it binds too weakly or not at all. In rev-vdW-DF2, 7 differences between them of over 0.2 eV (0.61 on average) were 25% off, and 100% had the right sign. So rev-vdW-DF2 missed our pass mark (0.2 eV and 25%, with differences under 50% off and 85% right in sign). Trends between faces are barely tested. No measured case had a halogen, a precursor or a large ligand, or was on Mo or a compound.", "No measured case had B, Si, P, a bare cluster or a C–C scission, and the error in an energy of formation grows with each atom.", "A random 75 early fragments were searched again, about three times as hard and from another seed. In rev-vdW-DF2 that found a state over 0.1 eV lower (3% of a mean formation energy) in 6 of them, by at most 0.8 eV. The larger ones among them had had about 50 to 65 starts on PET-MAD, where later ones have 112."], "first_starts_that_became_something_else_on_PET-MAD": {"CCCCC*": 15, "[C]1[C][C]2[C][C]12*": 2, "CC(C)CC*": 1, "cyclo[C(CC)CC]*": 1}, "formation_energy_eV": {"reaction": "5 CH4(g) → ring-C5* + 10 H2(g)", "rev-vdW-DF2": 8.99, "r²SCAN+rVV10": 9.76, "optB88-vdW": 9.23, "RPBE": 10.66, "range": "1.67 eV, 17% of their mean size (0.77 eV without RPBE)", "signs": "agree"}, "formation_energy_per_atom_eV": {"rev-vdW-DF2": 1.8, "r²SCAN+rVV10": 1.95, "optB88-vdW": 1.85, "RPBE": 2.13}, "in_rev-vdW-DF2": {"bonded": "C to 2 Ir (×4); C to 1 Ir", "bonds_to_the_slab_Å": {"C1–Ir(s)": [2.1, 2.38], "C2–Ir(s)": [2.07, 2.15], "C3–Ir(s)": [2.07, 2.15], "C4–Ir(s)": [2.1, 2.38], "C5–Ir(s)": [1.93]}, "own_bonds_Å": {"C1–C2": 1.51, "C2–C3": 1.48, "C3–C4": 1.51, "C1–C5": 1.47, "C4–C5": 1.47}, "bader_charge_e": -0.97, "bader_charges_e": {"C1": -0.17, "C2": -0.21, "C3": -0.21, "C4": -0.17, "C5": -0.2}, "work_function_eV": {"clean": 5.53, "with_it": 5.63}, "d_band_centre_of_the_bonded_atoms_when_clean_eV": -2.08, "largest_move_of_a_slab_atom_Å": 0.33, "wavenumbers_cm-1": "256 316 380 394 410 514 593 607 764 772 891 927 942 970 1020", "poses_and_their_eV_above_it_on_the_structures_mesh": [["C to 2 Ir (×4); C to 1 Ir", 0.0], ["C to 2 Ir (×2); C to 3 Ir (×2); C to 1 Ir", 0.78]], "structure_Å": "C1 0.00 0.00 1.02; C2 1.22 0.72 0.52; C3 2.37 -0.22 0.52; C4 1.91 -1.56 1.02; C5 0.58 -1.24 1.54; Ir(s) -1.90 -0.08 0.14; Ir(s) -0.17 -2.16 0.02; Ir(s) 1.46 -0.16 -1.43; Ir(s) 1.71 2.42 -0.56; Ir(s) 3.94 0.60 -0.56; Ir(s) 2.21 -3.44 0.14"}, "run_times": ["a search for a fragment's poses with the learned potential PET-MAD (77 atoms): 546 s on 16 vCPUs (AMD EPYC).", "relaxations with a learned potential, and not DFT (77 atoms): 16 s on one shared H100.", "rev-vdW-DF2 relaxation of a slab, 3 runs (72 to 77 atoms): 37 to 76 s each on 16 vCPUs (AMD EPYC).", "rev-vdW-DF2 single point on a slab, with a search for lower electronic states, 3 runs (72 to 77 atoms): 26 to 453 s each on 16 vCPUs (AMD EPYC, Intel Xeon).", "r²SCAN+rVV10 single point on a slab, with a search for lower electronic states, 2 runs (72 to 77 atoms): 165 to 209 s each on 16 vCPUs (AMD EPYC, Intel Xeon).", "optB88-vdW single point on a slab, with a search for lower electronic states, 2 runs (72 to 77 atoms): 40 to 80 s each on 16 vCPUs (AMD EPYC, Intel Xeon).", "RPBE single point on a slab, with a search for lower electronic states, 2 runs (72 to 77 atoms): 47 to 58 s each on 16 vCPUs (AMD EPYC, Intel Xeon).", "rev-vdW-DF2 force constants of an adsorbate by finite differences in the DFT code (77 atoms): 458 s on 16 vCPUs (AMD EPYC)."]}